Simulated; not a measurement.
{"formula": "AgNbS4", "space_group": "P1", "property": "elastic stiffness", "method": {"name": "r²SCAN, from the stresses under strains of about 1% with the atoms relaxed, at 0 K", "program": "dft", "known_error": "In our tests of r²SCAN on semiconductors and insulators without moments, the bulk modulus was typically 6% from the measured one (167 crystals), and the shear modulus 4%, mostly too high (57)."}, "notes": ["The constants are the independent ones, in Voigt's notation, with x along a and y in the plane of a and b.", "The first three moduli are a polycrystal's, as Hill's means of Reuss's and Voigt's bounds, and they give the sound speeds and the Debye temperature. The hydrostatic bulk modulus is a single crystal's, in the limit of zero pressure. The minimum conductivity is Cahill's estimate of what vibrations alone would carry in the same solid fully disordered, at high temperature, and isn't the crystal's.", "An elastically stable crystal can still have unstable vibrations.", "The remaining notes are on the crystal's structure and ground state.", "r²SCAN puts Cu's and Ag's filled d levels too high, so such a compound's gap is typically 0.6 to 1.1 eV too narrow, and can close."], "caution": "Some of these results are doubtful; see the notes after them.", "structure": {"cell": {"a": 6.324, "b": 7.173, "c": 7.199, "alpha": 118.23, "beta": 96.92, "gamma": 97.14}, "sites": [["Ag", "1a", 0, 0, 0], ["Ag", "1a", 0.0369, 0.4321, 0.5936], ["Nb", "1a", 0.1982, 0.7359, 0.3118], ["Nb", "1a", 0.7445, 0.7332, 0.3103], ["S", "1a", 0.0212, 0.0507, 0.3675], ["S", "1a", 0.0181, 0.787, 0.625], ["S", "1a", 0.3988, 0.5151, 0.0171], ["S", "1a", 0.4566, 0.8335, 0.1013], ["S", "1a", 0.4838, 0.63, 0.5108], ["S", "1a", 0.5439, 0.9539, 0.6115], ["S", "1a", 0.9048, 0.3979, 0.1443], ["S", "1a", 0.9015, 0.5619, 0.9726]], "relaxed_in": "r²SCAN", "starting_structure": "a calculated one from the Alexandria database"}, "values": {"bulk_modulus_GPa": 27.0, "shear_modulus_GPa": 9.7, "young_modulus_GPa": 25.9, "poisson_ratio": 0.34, "elastically_stable": true, "elastic_constants_GPa": {"C11": 133, "C12": 11.5, "C13": 15.4, "C22": 49.0, "C23": 30.3, "C33": 55.8, "C44": 7.6, "C55": 7.3, "C66": 4.6, "C14": -0.3, "C15": -2.0, "C16": -2.3, "C24": 1.7, "C25": -8.9, "C26": -10.9, "C34": -4.9, "C35": -12.5, "C36": -1.9, "C45": 2.2, "C46": -2.5, "C56": 0.9}, "density_g_per_cm3": 3.91, "hydrostatic_bulk_modulus_GPa": 14.9, "bulk_modulus_bounds_GPa": [14.9, 39.1], "shear_modulus_bounds_GPa": [3.4, 15.9], "universal_anisotropy_index": 20, "bulk_over_shear_modulus": 2.8, "young_moduli_along_x_y_z_GPa": [127, 10.6, 21.7], "linear_compressibilities_along_x_y_z_per_TPa": [5.38, 56.3, 4.66], "longitudinal_sound_speed_km_per_s": 3.19, "transverse_sound_speed_km_per_s": 1.57, "mean_sound_speed_km_per_s": 1.76, "debye_temperature_K": 184, "minimum_lattice_thermal_conductivity_W_per_m_K": 0.43}, "ground_state": {"method": "r²SCAN", "program": "dft", "energy_above_hull_meV_per_atom": 71, "magnetic_order": "none"}, "notes_on_the_results": {"notes": ["The crystal is so anisotropic that its polycrystal's moduli are only a rough guide.", "Its softest strain costs so little that a small error could make it unstable, so the shear modulus, and all that follows from that, is rough.", "The remaining notes are on the crystal's structure and ground state.", "The crystal's relaxation moved far from the starting structure."]}, "run_times": {"this_property": ["r²SCAN relaxation in a fixed cell for the elastic constants, 13 runs (12 atoms, 80 k-points): from 16 s (3 steps) to 34 s (6 steps) on 16 vCPUs (AMD EPYC), summing to 5.9 min."]}}